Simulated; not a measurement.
{"what": "The passage of one Co atom through monolayer h-BN with a 21.8° tilt boundary of pentagons and heptagons, with B–B bonds.", "series": ["Metals through monolayer h-BN with a 21.8° tilt boundary of pentagons and heptagons, with B–B bonds (the metal changes)", "Co through openings in monolayer h-BN (the opening changes)"], "method": "Plane-wave PAW DFT in our DFT code, with a smooth cutoff about 510 eV, Gaussian smearing of 0.01 eV, a dipole correction and a search for lower electronic states at each minimum and top. Structures, and every value that names no other method, are from r²SCAN+rVV10 on Γ alone, at its own lattice constant. The values of HSE06+rVV10, rev-vdW-DF2, RPBE are single points at those structures, and not their own minima or saddles. HSE06's rVV10 has our DFT code's own fitted damping. RPBE has no dispersion. The periodic cell is neutral, with one guest, and the sheet free-standing, with no substrate, metal film or field. Energies are static, with no zero-point or thermal terms, and with collinear spin and no spin–orbit coupling.", "search": "The learned potential PET-MAD-S 1.6 proposed the structures: it dropped the atom on up to ten spots of each face (or of one, where they're alike) and put it at 16 random places in the sheet, all within 2.3 Å of the defect's middle, and relaxed 7 ways through, of which 1 had its minima relaxed in DFT. The minima and tops given here were then relaxed in r²SCAN+rVV10, with every atom free and the cell fixed, the tops by a climbing elastic band. The atom was also dropped into the widest channel in r²SCAN+rVV10 itself. The path is the lowest over all those hops, which may be joined through copies by symmetry. Hops that looked far lower than the highest weren't climbed. No path was tried on which the atom stays behind in place of one of the sheet's, so a lower route may exist.", "lab_check": "The barriers are unchecked, as we found no measured one for a metal's passage through a known opening. Against related measurements, mostly on supported sheets or bulk crystals, r²SCAN+rVV10 missed two of our marks. Taking a top under the free atom's energy plus 0.3 eV as passable, it gave 4 of 5 reported outcomes (3 of them inferred with DFT's help), but not the only one that was blocked, Au at bilayer silica. For K on graphene it gave a binding 46% (0.46 eV) stronger, and a height just over 7% lower, than those on graphite, against marks of 25% and 7%. It met our marks on 6 bond lengths in graphene's holes (1.2% off on average; 4 are EXAFS fits of N-doped carbon powders) and on adatoms' sites and magnetism (5 of 6 right, but not Co's site).", "known_errors": "The search can miss a lower path or minimum. A second one, with other random starts and twice the effort, moved 5 of 58 random cases' barriers by over 0.1 eV: one down by 0.4 eV (53%), and four up by 8 to 14%. Another learned potential led DFT to a barrier over 0.1 eV lower in 2 of 27 (by 4 to 5%), and to such a deeper minimum in 1 of 28 (by 7% of its binding). Cells about twice as large moved 10 barriers by 0.05 eV on average (1.5% of their mean, but 45% of the smallest), and their binding energies by up to 7%, though the cases that depend most on the k-mesh weren't among them. In 4 cases VASP, on the same structures, differed by up to 0.02 eV in the barrier (at most 8%) and up to 0.13 eV in the binding energy (29% of that one).", "definitions": "A minimum counts if the guest has pulled none of the sheet's atoms from its place and lies within 3.1 Å of the defect's axis, or else only where no other was found. A landing is the lowest such one that an atom dropped from that side relaxed into, which can lie within the sheet, or at which the proposed paths stopped at over 0.5 Å from the middle on that side, if the way from there has the same top. A barrier is the path's top over that landing, so it leaves out the energy to get away again afterwards. The binding energy is the free atom's and the empty sheet's, less that of the deepest minimum that counts, which needn't lie on the path. A height is over the sheet's middle plane, as that lies about the atom. The solid metal is hcp Co.", "empty_sheet": {"cell": "B48N48", "unstrained_lattice_constant_A": 2.499, "faces_are_alike": false, "widest_straight_channel_radius_to_the_nuclei_A": 1.59, "buckling_A": 2.13, "cell_moment_muB": {"r²SCAN+rVV10": 0.0, "HSE06+rVV10": 0.0, "rev-vdW-DF2": 0.0, "RPBE": 0.0}, "highest_filled_and_lowest_empty_level_from_the_upper_vacuum_eV": {"r²SCAN+rVV10": [-5.38, -2.05], "HSE06+rVV10": [-5.95, -1.81]}, "about": "The cell holds two opposed boundaries, 9.7 Å apart, and its sides were relaxed before the guest came. The second has the other element's like bonds, and the levels can be its."}, "free_atom_moment_muB": {"r²SCAN+rVV10": 3.0, "HSE06+rVV10": 3.0, "rev-vdW-DF2": 3.0, "RPBE": 3.0}, "outcome": "In r²SCAN+rVV10 the cell's moment is 3 μB at the upper landing and 1 at the top, so the barrier assumes that the spin changes freely on the way.", "energies": {"barrier_from_above_eV": {"r²SCAN+rVV10": 1.68, "HSE06+rVV10": 2.24, "rev-vdW-DF2": 1.07, "RPBE": 1.25}, "barrier_from_below_eV": {"r²SCAN+rVV10": 1.4, "HSE06+rVV10": 1.97, "rev-vdW-DF2": 0.72, "RPBE": 0.79}, "binding_energy_eV": {"r²SCAN+rVV10": 1.37, "HSE06+rVV10": 0.81, "rev-vdW-DF2": 1.24, "RPBE": 0.78}, "top_over_the_free_atom_eV": {"r²SCAN+rVV10": 0.31, "HSE06+rVV10": 1.44, "rev-vdW-DF2": -0.17, "RPBE": 0.47}, "deepest_minimum_over_the_solid_metal_eV": {"r²SCAN+rVV10": 3.52}, "top_over_the_solid_metal_eV": {"r²SCAN+rVV10": 5.21}, "deepest_minimum_over_an_adatom_on_the_perfect_sheet_eV": {"r²SCAN+rVV10": -0.62, "HSE06+rVV10": -0.54, "rev-vdW-DF2": -0.68, "RPBE": -0.77}, "top_over_an_adatom_on_the_perfect_sheet_eV": {"r²SCAN+rVV10": 1.07, "HSE06+rVV10": 1.7, "rev-vdW-DF2": 0.39, "RPBE": 0.47}}, "agreement": {"barrier_from_above": "The 4 functionals span 1.17 eV (70% of r²SCAN+rVV10's value), and agree on the sign.", "binding_energy": "The 4 functionals span 0.59 eV (43% of r²SCAN+rVV10's value), and agree on the sign.", "top_over_the_free_atom": "The 4 functionals span 1.61 eV (519% of r²SCAN+rVV10's value), and differ in sign."}, "rates": {"about": "log₁₀ of the passages a second of an atom at the upper landing, by Arrhenius's law with an assumed, and not calculated, attempt frequency of 10¹³ per second. It leaves out getting away on the far side, and the atom's leaving by easier ways.", "at_100_C": {"r²SCAN+rVV10": -9.7, "HSE06+rVV10": -17.3, "rev-vdW-DF2": -1.5, "RPBE": -3.9, "spread_in_decades": 15.8}, "at_400_C": {"r²SCAN+rVV10": 0.4, "HSE06+rVV10": -3.8, "rev-vdW-DF2": 5.0, "RPBE": 3.6, "spread_in_decades": 8.8}}, "landing_from_above": {"height_A": 1.77, "nearest_neighbours_A": {"B": [2.03, 2.21]}, "guest_hirshfeld_moment_muB": 2.55, "guest_bader_charge_e": 0.2, "largest_move_of_a_sheet_atom_A": 0.16, "cell_moment_muB": {"r²SCAN+rVV10": 3.0, "HSE06+rVV10": 3.0, "rev-vdW-DF2": 3.0, "RPBE": 3.0}, "highest_filled_and_lowest_empty_level_from_the_upper_vacuum_eV": {"r²SCAN+rVV10": [-4.02, -2.64], "HSE06+rVV10": [-4.03, -2.38]}}, "landing_from_below": {"height_A": -1.74, "nearest_neighbours_A": {"B": [2.27, 2.27, 2.3], "N": [2.3, 2.31]}, "guest_hirshfeld_moment_muB": 2.8, "guest_bader_charge_e": 0.21, "largest_move_of_a_sheet_atom_A": 0.04, "cell_moment_muB": {"r²SCAN+rVV10": 3.0, "HSE06+rVV10": 3.0, "rev-vdW-DF2": 3.0, "RPBE": 3.0}, "highest_filled_and_lowest_empty_level_from_the_upper_vacuum_eV": {"r²SCAN+rVV10": [-4.1, -2.72], "HSE06+rVV10": [-4.11, -2.3]}}, "top_of_the_path": {"height_A": 0.29, "nearest_neighbours_A": {"N": [1.74, 2.03], "B": [1.81, 1.9, 1.99, 2.25]}, "guest_hirshfeld_moment_muB": 1.02, "guest_bader_charge_e": 0.35, "sheet_bonds_opened": ["B–N from 1.52 to 2.67 Å"], "largest_move_of_a_sheet_atom_A": 1.07, "cell_moment_muB": {"r²SCAN+rVV10": 1.0, "HSE06+rVV10": 1.0, "rev-vdW-DF2": 1.0, "RPBE": 1.0}, "highest_filled_and_lowest_empty_level_from_the_upper_vacuum_eV": {"r²SCAN+rVV10": [-4.32, -2.52], "HSE06+rVV10": [-5.02, -1.9]}, "energy_of_bending_the_sheet_alone_eV": 4.48}, "path": {"about": "From above to below, in r²SCAN+rVV10. Energies count from the landing from above, and the images' include the smearing's entropy.", "steps": [{"minimum_eV": 0.0, "height_A": 1.77, "nearest_neighbours_A": {"B": [2.03, 2.21]}}, {"hop": "climbed", "top_eV": 1.68, "images_height_A": [1.77, 1.73, 1.47, 1.24, 0.29, -0.74, -1.42, -1.63], "images_eV": [0.0, 0.15, 1.24, 1.23, 1.68, 1.52, 0.8, 0.34], "images_cell_moment_muB": [3.0, 3.0, 1.0, 1.0, 1.0, 1.0, 3.0, 3.0]}, {"minimum_eV": 0.34, "height_A": -1.63, "nearest_neighbours_A": {"N": [2.36, 2.42, 2.43], "B": [2.38, 2.38, 2.42, 2.42]}}, {"hop": "climbed", "top_eV": 0.43, "images_height_A": [-1.63, -1.84, -1.97, -1.9, -1.74], "images_eV": [0.34, 0.38, 0.42, 0.43, 0.29], "images_cell_moment_muB": [3.0, 3.0, 3.0, 3.0, 3.0]}, {"minimum_eV": 0.29, "height_A": -1.74, "nearest_neighbours_A": {"B": [2.27, 2.27, 2.3], "N": [2.3, 2.31]}}], "crosses_this_far_from_the_axis_A": 0.3}, "structures": {"about": "Cartesian positions in Å, from r²SCAN+rVV10, of the guest and of 24 of the sheet's atoms about its way.", "cell": [[13.252, 0.0, 0.0], [0.0, 19.331, 0.0], [0.0, 0.0, 14.0]], "empty": ["N 2.84 1.18 1.08", "B 0.93 -3.14 0.40", "B 1.44 0.83 1.02", "B 1.44 -0.83 1.02", "N 0.45 -1.79 0.70", "B 3.67 0.00 1.03", "N 2.84 -1.18 1.08", "B -0.96 -1.41 0.66", "N -3.78 -1.18 1.08", "B -3.30 -2.42 0.64", "N -1.87 -2.55 0.48", "B -2.95 0.00 1.03", "N -1.51 0.00 0.80", "N -3.78 1.18 1.08", "B -3.30 2.42 0.64", "B -1.41 -3.88 0.17", "N -1.87 2.55 0.48", "B -1.41 3.88 0.17", "N 0.45 1.79 0.70", "B -0.96 1.41 0.66", "B 0.93 3.14 0.40", "N 0.00 4.20 0.11", "N 2.35 3.44 0.35", "B 3.33 2.42 0.64"], "landing_from_above": ["Co 0.09 0.25 2.56", "N 2.85 1.17 1.13", "B 0.94 -3.13 0.36", "B 1.44 0.86 1.16", "B 1.42 -0.85 1.18", "N 0.45 -1.79 0.67", "B 3.67 0.00 1.09", "N 2.84 -1.18 1.17", "B -0.95 -1.43 0.64", "N -3.77 -1.18 1.13", "B -3.30 -2.41 0.65", "N -1.87 -2.55 0.45", "B -2.95 0.00 1.08", "N -1.49 0.00 0.85", "N -3.77 1.18 1.11", "B -3.30 2.41 0.63", "B -1.41 -3.88 0.14", "N -1.88 2.54 0.43", "B -1.41 3.88 0.12", "N 0.45 1.79 0.65", "B -0.96 1.42 0.63", "B 0.93 3.14 0.35", "N 0.00 4.18 0.04", "N 2.35 3.42 0.32", "B 3.33 2.40 0.63"], "landing_from_below": ["Co 2.43 0.00 -0.88", "N 2.85 1.17 1.06", "B 0.93 -3.15 0.42", "B 1.43 0.82 0.99", "B 1.43 -0.82 0.99", "N 0.44 -1.80 0.72", "B 3.70 0.00 1.03", "N 2.85 -1.17 1.06", "B -0.97 -1.41 0.67", "N -3.78 -1.18 1.08", "B -3.30 -2.42 0.65", "N -1.88 -2.55 0.48", "B -2.95 0.00 1.03", "N -1.51 0.00 0.80", "N -3.78 1.18 1.08", "B -3.30 2.42 0.65", "B -1.41 -3.89 0.18", "N -1.88 2.55 0.48", "B -1.41 3.89 0.18", "N 0.44 1.81 0.72", "B -0.97 1.41 0.67", "B 0.93 3.15 0.42", "N 0.00 4.20 0.13", "N 2.35 3.45 0.37", "B 3.33 2.43 0.64"], "top_of_the_path": ["Co -0.18 0.28 1.52", "N 2.95 1.23 1.23", "B 0.89 -3.23 0.58", "B 1.58 1.01 1.49", "B 1.43 -0.88 1.28", "N 0.41 -1.95 1.12", "B 3.70 0.02 0.98", "N 2.82 -1.14 1.02", "B -1.10 -1.76 1.23", "N -3.91 -1.29 1.15", "B -3.39 -2.54 0.76", "N -1.97 -2.80 0.78", "B -3.04 -0.18 1.44", "N -1.71 -0.54 1.70", "N -3.74 1.13 1.29", "B -3.27 2.46 1.05", "B -1.46 -4.04 0.29", "N -1.85 2.85 1.17", "B -1.38 4.10 0.59", "N 0.61 2.13 1.34", "B -0.81 1.97 1.51", "B 1.05 3.35 0.72", "N 0.05 4.35 0.42", "N 2.45 3.53 0.46", "B 3.40 2.46 0.70"]}, "run_times": ["relaxation with r²SCAN+rVV10 in our DFT code (2 atoms): 4 s on 8 vCPUs (AMD EPYC).", "starting structures, relaxed by the learned potential PET-MAD-S 1.6 (96 atoms): 117 s on 4 vCPUs (AMD EPYC).", "relaxation with r²SCAN+rVV10 in our DFT code (96 atoms): 33 s on 16 vCPUs (AMD EPYC).", "r²SCAN+rVV10 relaxations in our DFT code, with searches for lower electronic states, 12 runs (96 to 97 atoms): 25 to 875 s each on 16 vCPUs (AMD EPYC).", "a search for resting places and paths, by the learned potential PET-MAD-S 1.6 (97 atoms): 1,516 s on 8 vCPUs (AMD EPYC).", "r²SCAN+rVV10 climbing elastic band in our DFT code, with a search for lower electronic states at its top, 2 runs (97 atoms): 1,876 to 3,009 s each on 16 vCPUs (AMD EPYC).", "single points in our DFT code, with searches for lower electronic states, by r²SCAN+rVV10, rev-vdW-DF2, RPBE, 5 runs (1 to 97 atoms): 63 to 289 s each on 16 vCPUs (AMD EPYC).", "HSE06+rVV10 single point in our DFT code, started from r²SCAN+rVV10's, with searches for lower electronic states, 5 runs (1 to 97 atoms): 18 to 36 s each on one H200.", "single points in our DFT code, with searches for lower electronic states, by r²SCAN+rVV10 (96 atoms): 64 s on 16 vCPUs (AMD EPYC).", "r²SCAN+rVV10 relaxation of the solid metal in our DFT code (2 atoms): 12 s on 8 vCPUs (AMD EPYC)."]}